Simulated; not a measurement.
{"formula": "C8H4CuN2O4", "space_group": "Pnma", "property": "magnetic ordering temperature, exchange couplings and magnons", "method": {"name": "r²SCAN+rVV10 fit to collinear orders' energies, with a classical Monte Carlo", "program": "The DFT code and UppASD 6.0.2", "known_error": "Our tests had too few crystals with such spins to give its error."}, "notes": ["The couplings are from the energies of collinear orders, with the relaxed crystal held. 14 runs were made, in cells of up to 152 atoms. The k-meshes have 12 to 24 points.", "This fit gave KCuF₃ five times its measured temperature, so with spins on Cu its temperatures may be far too high.", "The Curie–Weiss temperature is much rougher than an ordering temperature, and can have the wrong sign where couplings compete.", "A coupling's neighbours are the number of such pairs that an atom of its first site has, on average.", "With the same couplings, quantum spins S would have mean-field and Curie–Weiss temperatures (S + 1)/S times as large as these classical ones.", "The remaining notes are on the crystal's structure and ground state.", "Without a U, the gap in r²SCAN+rVV10 of a compound with moments on an open d shell can be several times too narrow.", "r²SCAN+rVV10 can choose the wrong magnetic order, or give one to a crystal that really has none."], "caution": "Some of these results are doubtful; see the notes after them.", "values": {"neel_temperature_K": 15, "mean_field_temperature_K": 69, "curie_weiss_temperature_K": -73, "model_keeps_the_order": true, "magnon_bandwidth_meV": 35, "fastest_magnon_speed_km_per_s": 19, "mean_spins_with_what_they_induce_μB": {"Cu": 1.0}, "chief_couplings": [{"pair": "Cu–Cu", "distance_Å": 4.31, "neighbours": 2, "spins": "opposed", "J_meV": -8.6}, {"pair": "Cu–Cu", "distance_Å": 6.41, "neighbours": 2, "spins": "half opposed", "J_meV": 0.05}, {"pair": "Cu–Cu", "distance_Å": 6.69, "neighbours": 2, "spins": "opposed", "J_meV": -0.6}, {"pair": "Cu–Cu", "distance_Å": 7.32, "neighbours": 2, "spins": "parallel", "J_meV": -0.27}]}, "structure": {"cell": {"a": 7.318, "b": 6.687, "c": 15.242}, "sites": [["Cu", "4c", 0.081, 0.25, 0.1753], ["C", "4c", 0.0263, 0.25, 0.5007], ["C", "4c", 0.1485, 0.25, 0.4208], ["C", "4c", 0.3677, 0.25, 0.0598], ["C", "4c", 0.4851, 0.25, 0.1349], ["C", "8d", 0.0373, 0.6468, 0.1096], ["C", "8d", 0.1607, 0.6464, 0.2477], ["O", "4c", 0.049, 0.25, 0.5803], ["O", "4c", 0.1961, 0.25, 0.0543], ["O", "4c", 0.3162, 0.25, 0.4098], ["O", "4c", 0.4387, 0.25, 0.2151], ["N", "8d", 0.0987, 0.5441, 0.1786], ["H", "8d", -0.0178, 0.564, 0.0551], ["H", "8d", 0.2071, 0.5622, 0.3041]], "relaxed_in": "r²SCAN+rVV10", "starting_structure": "a measured one from the Crystallography Open Database"}, "ground_state": {"method": "r²SCAN+rVV10", "program": "dft", "energy_above_hull_meV_per_atom": 333, "magnetic_order": "antiferromagnetic"}, "notes_on_the_results": {"notes": ["They are fitted to E = −Σ J e·e over pairs of unit vectors, so a positive J favours parallel spins. There are 6 couplings, out to 8.7 Å, which take in those of longer bonds. Of the couplings, 2 are too small to tell from none, and taken as none. The fit misses the energies by 0.05 meV per spin, where those energies span 19 meV per spin.", "All of one atom's couplings add up to: Cu +17.9 meV. In such a sum each counts as positive where it favours this order. In the model, parallel spins lie 18 meV per spin above this order, with the structure held.", "In the model this order is stable against every small turn, so no spiral, canting or other order lies lower.", "In one direction its order has next to no stiffness, since its layers or chains are hardly coupled or since couplings cancel, and a lone layer or chain of such spins never quite orders. So the Monte Carlo's figure is only an estimate: the temperature at which the order spreads across the finite sample that was simulated, or across one of its layers. Whether and where the real crystal orders would depend on its anisotropy and on quantum fluctuations, which are left out.", "The magnons are from linear spin-wave theory without anisotropy. The long waves' speed in the slowest direction couldn't be settled."]}, "run_times": {"this_property": ["r²SCAN+rVV10 single point, 14 runs (spin-polarised): from 24 s (76 atoms, 24 k-points) to 65 s (152 atoms, 16 k-points) on 16 vCPUs (AMD EPYC), summing to 11 min.", "UppASD, classical Heisenberg Monte Carlo temperature scan with the model's ground state and spin waves (8 spins and 32 couplings per cell, supercells of some thousands of spins): 18 s on 16 vCPUs (Intel Xeon).", "Together these used 3.0 vCPU-hours."]}}